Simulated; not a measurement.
{"formula": "Bi2Ge3O9", "space_group": "P6_3/m", "property": "the elastic constants, and the bulk, shear and Young's moduli", "method": {"name": "small strains, starting from the crystal as relaxed in revPBE+D3", "program": "our DFT code", "run_in": "revPBE+D3", "as_run": ["Our DFT code strained the relaxed crystal, in revPBE+D3."], "in_general": "The cell is strained slightly along each independent direction, its atoms are relaxed, and the elastic constants are read from the stresses, in the ground state's own method and magnetic order. The moduli are Hill's means for a dense polycrystal at 0 K. They say how a perfect crystal gives at first, and nothing of when it yields or breaks. Our DFT code, VASP or ABINIT gives the forces and stresses, and our own scripts fit the constants to them. Outside our DFT code they also relax the atoms, and they correct VASP's stress for its cutoff."}, "notes": ["Our DFT code strained the relaxed crystal, in revPBE+D3."], "values": {"bulk_modulus_in_GPa": 48, "shear_modulus_in_GPa": 31, "Young's_modulus_in_GPa": 76}, "structure": {"cell": {"a": 7.022, "c": 9.98}, "sites": [["Bi", "4f", "1/3", "2/3", 0.0285], ["Ge", "6h", 0.2922, 0.0747, 0.25], ["O", "6h", 0.0672, 0.7951, 0.25], ["O", "12i", 0.0745, 0.648, 0.6018]], "relaxed_in": "revPBE+D3", "starting_structure": "a measured one from the Crystallography Open Database"}, "notes_on_the_results": {"notes": ["Elastic constants in GPa (atoms relaxed under strains of about 1%, x along a and y in the plane of a and b): C₁₁ = 101, C₁₂ = 18.3, C₁₃ = 30.5, C₃₃ = 74.2, C₄₄ = 25.5.", "A polycrystal, by Hill's mean: bulk modulus 48.1 GPa, shear modulus 30.6 GPa, Young's modulus 75.7 GPa, Poisson's ratio 0.24."]}, "run_times": {"this_calculation": ["Our DFT code, revPBE+D3 relaxation in a fixed cell for the elastic constants, 5 runs (28 atoms, 48 k-points): from 4 s (1 step) to 44 s (6 steps) on 16 vCPUs, summing to 2.2 min."]}}